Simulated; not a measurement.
{"formula": "Cs3La2NpTe6", "space_group": "C2/m", "property": "orbital make-up of the electronic states", "method": {"name": "r²SCAN+rVV10, with Löwdin's projections of the states", "program": "our DFT code", "known_error": "In our tests on 61 crystals, our DFT code and VASP agreed within 0.05 eV on a centre and 1 point on a share nine times in ten, but another choice of orbitals often changes a share by 10 to 60% of itself, and typically moves a centre by 0.1 eV, or by 0.3 for an early metal's d and 0.7 for a metal's p."}, "notes": ["Our DFT code projects the states on free atoms' orbitals, made orthogonal by Löwdin's method, and our own script averages over energy, so counts and shares are approximate.", "A shell's centre is the mean energy of the middle 80% of its filled states, over all its element's atoms, and its marks are the means around their 10% and 90% points. Its count includes its share of the bonds, so a formally empty shell has one too.", "Energies are from the valence-band top, and states are counted down to −12 eV, or −17 for Cs 5p, La 5d, Np 6d, Te 5s and Te 5p. A shell may have gaps between its marks, so its centre is a mean and needn't be a level. Weight in a distant band can pull a mark far out, and the centre too.", "In reality the 5f states of Np are much changed by spin–orbit coupling and by correlation, which are left out, so their figures are only a rough guide.", "The shares of the highest filled and the lowest empty state are means over any states that are degenerate with them. Those within 0.3 eV can differ, since a flatter band nearby can outweigh that state.", "The rest of the states lies in shells that aren't named, such as most elements' outer s, or in no orbital, as between the atoms. Most metals' empty p shells aren't projected on, so their neighbours' counts and shares take in part of that weight.", "The empty d shell of Cs isn't projected on, so the other atoms' shares take in part of that weight.", "The d shells of La and Np are wide enough to take in part of the neighbours' states, so their weight in the filled states can be too high.", "The f shell of La is empty in the free atom, so its count is mixed in from other states, and its weight in the filled states depends much on the projection.", "These states are calculated without spin–orbit coupling, which would split Cs 5p and Te 5p.", "The remaining notes are on the crystal's structure and ground state.", "A partly filled 5f shell has several states in r²SCAN, and a calculation can end in one that is up to 0.1 eV per atom above the lowest, with another gap and another ranking of the magnetic orders.", "The ground state's moments on neptunium are the spins alone, without the orbital moments that spin–orbit coupling brings. The real moments on neptunium, and their order, may be quite different, or they may vanish.", "Spin–orbit coupling, which is left out, splits the 5f bands of neptunium, and may change the band gap markedly.", "With moments on an open 5f shell, the gap in r²SCAN+rVV10 was typically one to two thirds of HSE06's in our tests, both without spin–orbit coupling, which may narrow them.", "r²SCAN+rVV10 can choose the wrong magnetic order, or give one to a crystal that really has none."], "caution": "The crystal's structure or ground state is in some doubt; see the notes after the results.", "values": {"filled_shells": {"Cs 5p": {"electrons_per_atom": 6.0, "centre_eV": -8.91, "lower_mark_eV": -9.3, "upper_mark_eV": -8.7}, "La 5d": {"electrons_per_atom": 1.8, "centre_eV": null, "lower_mark_eV": null, "upper_mark_eV": -1.5}, "La 4f": {"electrons_per_atom": 0.2, "centre_eV": -1.32, "lower_mark_eV": -3.3, "upper_mark_eV": -0.7}, "Np 6d": {"electrons_per_atom": 1.9, "centre_eV": null, "lower_mark_eV": null, "upper_mark_eV": -1.6}, "Np 5f": {"electrons_per_atom": 4.2, "centre_eV": -0.45, "lower_mark_eV": -1.4, "upper_mark_eV": -0.2}, "Te 5s": {"electrons_per_atom": 1.7, "centre_eV": -10.36, "lower_mark_eV": -10.6, "upper_mark_eV": -9.5}, "Te 5p": {"electrons_per_atom": 4.8, "centre_eV": -1.83, "lower_mark_eV": -2.7, "upper_mark_eV": -1.1}}, "shares_within_0.3_eV_of_the_valence_band_top_percent": {"Np 5f": 77, "Te 5p": 18, "La 5d": 2, "La 4f": 1, "the rest": 1}, "shares_within_0.3_eV_of_the_conduction_band_bottom_percent": {"La 5d": 44, "Np 6d": 17, "Np 5f": 12, "Te 5p": 5, "La 4f": 2, "the rest": 19}, "shares_of_the_highest_filled_state_percent": {"Np 5f": 57, "Te 5p": 37, "La 4f": 4, "the rest": 1}, "shares_of_the_lowest_empty_state_percent": {"La 5d": 48, "Np 6d": 23, "Te 5p": 5, "the rest": 23}, "other_spins_edge_below_the_valence_band_top_eV": 0.68, "other_spins_edge_above_the_conduction_band_bottom_eV": 0.11, "top_and_bottom_have_opposite_spins": false}, "structure": {"cell": {"a": 8.139, "b": 14.071, "c": 9.26, "beta": 106.94}, "sites": [["Cs", "2a", 0, 0, 0], ["Cs", "4g", 0, 0.3316, 0], ["La", "4h", 0, 0.1663, 0.5], ["Np", "2d", 0, 0.5, 0.5], ["Te", "4i", 0.2375, 0, 0.6981], ["Te", "8j", 0.2303, 0.336, 0.6974]], "relaxed_in": "r²SCAN+rVV10", "starting_structure": "a calculated one from the Alexandria database"}, "ground_state": {"method": "r²SCAN+rVV10", "program": "our DFT code", "energy_above_hull_meV_per_atom": 0, "magnetic_order": "ferromagnetic", "kind_of_order_is_decided_in_this_method": false}, "notes_on_the_results": {"notes": ["Part of La 5d lies far down, among the s bands, which pull its lower mark down to −8.7 eV, and can pull its centre too, which comes out at −2.56 eV, so neither is given as a value.", "Part of Np 6d lies far down, among the s bands, which pull its lower mark down to −10.2 eV, and can pull its centre too, which comes out at −2.91 eV, so neither is given as a value.", "The highest energy at which Cs 5p holds most of the states is −8.53 eV, and the next band begins 5.20 eV above that.", "The remaining notes are on the crystal's structure and ground state.", "The magnetic order is undecided, since the lowest states are too close to rank with confidence. The spins lie 8.1 Å or more apart and hardly couple, so they would be paramagnetic at all but the lowest temperatures.", "The gap depends on the order: in r²SCAN+rVV10 and on the same k-points, another state, with opposed spins and no net moment, has a gap that is 0.13 eV wider."]}, "run_times": {"this_property": ["Our DFT code, r²SCAN+rVV10 single point with density of states (12 atoms, 48 k-points, 448-point k-mesh for the density of states, spin-polarised): 3.7 min on 16 vCPUs (Intel Xeon)."]}}